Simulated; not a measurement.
{"material": "amorphous Ti₇₉Al₂₁ oxide", "family": "optical oxide films and glasses", "design": {"base": "Ti", "second": "Al", "second_percent": 21, "third": null, "third_percent": 0, "fourth": null, "fourth_percent": 0}, "nominal_atomic_percent": {"Al": 7.25, "O": 65.46, "Ti": 27.29}, "method": "One cell of this glass, which learned potentials quenched from the melt and DFT then relaxed. One cell's values scatter about the glass's. Springs kept the hot anions from pairing. So fast a quench leaves more disorder than a real glass has, and the composition may really crystallise or unmix. VASP then calculated the cells in r²SCAN+rVV10 at one k-point, without spin. A cell counts as relaxed if no force is over 0.15 eV/Å. A learned potential proposes how the ions follow a strain or a field, and directions in which it slides are pinned. That can leave one cell's modulus a fifth too high. The moduli are Voigt's averages, an upper bound. Neighbours are counted within 1.32 times the cation's usual distance to its three nearest anions, and their means are over the cations. The mean bond length averages each kind of bond's median. The formation energy is from the elements' crystals and molecules, whose runs had their own cutoff and k-meshes, with no correction. The electrons' responses are plain r²SCAN's. The spectrum is of independent electrons on a finer mesh, with the empty bands raised by HSE06's shift. Tauc's line is fitted where α is 30,000 to 200,000 per cm, and no gap is given where it ends well below the cells' lowest transitions. The index is at 633 nm, from ε∞ in a finite field, with that spectrum's dispersion.", "check_against_measurements": {"summary": "Against measurements on dense films and bulk glasses of oxides and oxynitrides, this method's mean error, and its root-mean-square error in a change, were: density 1% low and 5% (45 cases); Young's modulus 18% low and 21% (29 cases); index 1% high and 3% (34 cases); dielectric constant κ 3% low and 37% (76 cases); Tauc gap 13% low and 23% (31 cases, and 1 with no value). Over amorphous materials of all sorts, they were 1% high and 2% for 50 bond lengths, and 1% high and 13% for 53 coordination numbers. No formation energy or thermal conductivity was compared.", "properties": {"density": {"bar": "met", "least_change_taken_as_resolved": "12%"}, "Young's modulus": {"bar": "missed, with an error in a change of 21% (23% among films), against a bar of 11% and 64% for predicting no change", "least_change_taken_as_resolved": "26%"}, "refractive index": {"bar": "missed, with an error in a change of 4.1% among films, against a bar of 3.5% and 19% for predicting no change", "least_change_taken_as_resolved": "7%"}, "dielectric constant κ": {"bar": "missed, with an error in a change of 37% (45% among films), against a bar of 15% and 90% for predicting no change", "least_change_taken_as_resolved": "57%"}, "Tauc gap": {"bar": "missed, with an error in a change of 23%, against a bar of 9% and 39% for predicting no change", "least_change_taken_as_resolved": "26%"}, "mean bond length": {"bar": "missed, with an error in a change of 2.7% among films, against a bar of 2% and 22% for predicting no change", "least_change_taken_as_resolved": "4%"}, "mean coordination number": {"bar": "missed, with an error in a change of 13% (15% among films), against a bar of 10% and 69% for predicting no change", "least_change_taken_as_resolved": "17%"}}}, "atoms_in_the_cell": {"Al": 6, "O": 63, "Ti": 27}, "density_g_per_cm3": 3.852, "youngs_modulus_gpa": 126.305, "mean_coordination": 5.576, "mean_bond_length_angstrom": 1.942, "formation_energy_ev_per_atom": -3.273, "static_dielectric_constant": 26.965, "refractive_index": 2.306, "tauc_gap_ev": 4.036, "bulk_modulus_gpa": 102.043, "shear_modulus_gpa": 48.815, "electronic_dielectric_constant": 5.025, "hse06_gap_between_levels_at_gamma_ev": 3.982, "failures": [], "structure_from_the_learned_potential": {"cubic_cell_side_angstrom": 10.209, "positions_angstrom": {"Al": [[7.249, 0.541, 9.108], [1.762, 4.434, 3.321], [0.766, 1.65, 2.544], [1.568, 2.786, 9.784], [6.776, 0.838, 3.205], [8.075, 8.549, 6.953]], "O": [[4.789, 4.143, 7.978], [9.806, 6.513, 0.432], [2.868, 4.006, 9.713], [1.626, 9.448, 6.756], [8.541, 2.287, 6.964], [1.74, 7.696, 2.003], [9.722, 2.988, 2.439], [3.309, 7.123, 7.494], [5.483, 4.036, 0.271], [4.293, 8.075, 2.374], [6.112, 0.195, 4.883], [6.287, 7.044, 4.089], [2.764, 4.708, 6.71], [8.488, 7.03, 6.011], [3.272, 7.416, 4.599], [7.83, 6.303, 9.139], [8.001, 3.949, 9.541], [9.79, 9.193, 0.971], [8.607, 1.411, 9.748], [6.97, 4.867, 7.114], [5.802, 2.131, 6.56], [3.329, 1.939, 6.764], [4.987, 5.29, 5.369], [5.799, 1.367, 9.606], [1.272, 6.108, 8.884], [1.699, 4.957, 1.634], [7.765, 9.686, 2.762], [2.151, 0.242, 2.182], [9.788, 4.845, 7.218], [8.937, 9.627, 5.749], [4.731, 8.689, 9.735], [7.281, 2.208, 1.737], [5.197, 0.952, 2.382], [4.371, 2.506, 4.552], [5.27, 5.771, 2.011], [1.039, 2.608, 8.085], [4.346, 9.669, 7.107], [5.235, 6.326, 9.018], [1.202, 5.564, 4.56], [9.037, 7.27, 3.07], [3.788, 2.763, 1.587], [10.041, 0.577, 3.572], [6.965, 7.346, 1.205], [0.114, 3.913, 10.038], [0.814, 7.039, 6.445], [9.815, 3.756, 4.919], [0.449, 10.148, 8.686], [3.378, 0.094, 4.383], [3.43, 6.295, 0.301], [2.509, 1.116, 9.429], [0.841, 1.493, 5.944], [9.325, 8.092, 8.269], [7.576, 2.083, 4.288], [1.813, 8.386, 9.751], [0.647, 1.717, 0.756], [7.351, 9.154, 9.746], [0.955, 8.718, 4.099], [6.37, 7.714, 6.959], [7.896, 4.721, 2.166], [7.277, 10.156, 7.45], [7.952, 5.202, 4.575], [1.918, 2.67, 3.403], [3.487, 4.884, 3.275]], "Ti": [[6.723, 6.099, 5.86], [8.86, 2.766, 0.578], [6.493, 4.866, 8.913], [4.593, 6.393, 3.687], [1.174, 10.086, 0.082], [4.312, 3.58, 6.309], [5.028, 7.45, 0.814], [7.522, 6.38, 2.771], [8.363, 7.832, 10.161], [4.827, 8.127, 7.991], [8.413, 3.56, 3.557], [10.095, 2.971, 6.622], [0.392, 10.019, 5.298], [4.522, 0.656, 5.757], [5.58, 2.242, 0.883], [3.598, 1.636, 3.19], [9.557, 5.301, 9.148], [3.833, 4.622, 1.325], [3.418, 5.378, 8.616], [2.569, 8.832, 3.142], [2.386, 6.396, 5.871], [1.468, 6.544, 0.648], [1.96, 0.992, 7.63], [9.698, 5.707, 5.564], [9.408, 9.094, 2.77], [0.944, 8.191, 8.089], [7.279, 1.269, 6.085]]}}, "structure_relaxed_by_dft": {"cubic_cell_side_angstrom": 10.201, "positions_angstrom": {"Al": [[7.22, 0.533, 9.087], [1.742, 4.43, 3.339], [0.752, 1.643, 2.54], [1.551, 2.782, 9.788], [6.758, 0.859, 3.167], [8.073, 8.554, 6.939]], "O": [[4.764, 4.175, 7.972], [9.793, 6.511, 0.43], [2.841, 4.006, 9.723], [1.64, 9.437, 6.761], [8.56, 2.302, 6.907], [1.736, 7.695, 2.017], [9.674, 2.943, 2.415], [3.317, 7.109, 7.513], [5.443, 4.025, 0.277], [4.29, 8.051, 2.368], [6.11, 0.219, 4.866], [6.297, 7.034, 4.087], [2.746, 4.69, 6.688], [8.486, 7.035, 6.015], [3.297, 7.42, 4.607], [7.848, 6.285, 9.136], [7.957, 3.931, 9.546], [9.774, 9.178, 0.974], [8.596, 1.394, 9.698], [6.953, 4.87, 7.115], [5.811, 2.157, 6.549], [3.346, 1.931, 6.787], [4.975, 5.294, 5.363], [5.76, 1.358, 9.548], [1.271, 6.089, 8.885], [1.667, 4.947, 1.648], [7.746, 9.686, 2.748], [2.161, 0.246, 2.195], [9.781, 4.836, 7.202], [8.945, 9.609, 5.726], [4.69, 8.695, 9.741], [7.222, 2.16, 1.679], [5.162, 0.945, 2.372], [4.338, 2.523, 4.551], [5.275, 5.764, 2.012], [1.039, 2.605, 8.08], [4.362, 9.649, 7.1], [5.246, 6.338, 9.06], [1.22, 5.609, 4.554], [9.056, 7.259, 3.097], [3.749, 2.751, 1.582], [10.039, 0.557, 3.564], [6.981, 7.345, 1.214], [0.092, 3.896, 10.033], [0.822, 7.038, 6.456], [9.875, 3.775, 4.878], [0.471, 10.153, 8.689], [3.379, 0.097, 4.399], [3.419, 6.28, 0.32], [2.515, 1.127, 9.444], [0.875, 1.486, 5.928], [9.319, 8.101, 8.265], [7.564, 2.095, 4.252], [1.802, 8.363, 9.756], [0.638, 1.7, 0.754], [7.31, 9.128, 9.705], [0.983, 8.695, 4.119], [6.379, 7.712, 6.967], [7.883, 4.703, 2.181], [7.283, 10.164, 7.423], [7.97, 5.203, 4.599], [1.895, 2.666, 3.401], [3.468, 4.887, 3.268]], "Ti": [[6.744, 6.108, 5.858], [8.831, 2.745, 0.556], [6.476, 4.862, 8.909], [4.599, 6.371, 3.684], [1.205, 10.074, 0.091], [4.31, 3.594, 6.282], [5.047, 7.442, 0.802], [7.533, 6.381, 2.779], [8.365, 7.837, 10.15], [4.835, 8.127, 8.005], [8.424, 3.576, 3.571], [10.123, 2.965, 6.584], [0.414, 9.998, 5.294], [4.522, 0.666, 5.768], [5.532, 2.221, 0.845], [3.572, 1.625, 3.182], [9.563, 5.3, 9.133], [3.827, 4.611, 1.33], [3.409, 5.374, 8.636], [2.591, 8.808, 3.162], [2.411, 6.398, 5.879], [1.462, 6.538, 0.671], [1.966, 0.997, 7.635], [9.724, 5.728, 5.567], [9.389, 9.09, 2.773], [0.942, 8.184, 8.085], [7.27, 1.281, 6.057]]}}, "run_times": ["melt and quench on the learned potential PET-MAD-S 1.6 (with VASP's single points, to correct its pressure), 6 runs (96 to 104 atoms): 3,726 to 5,512 s each on 4 vCPUs (AMD EPYC, Intel Xeon).", "r²SCAN+rVV10 relaxation in VASP, 6 runs (96 to 104 atoms): 433 to 5,343 s each on 16 vCPUs (AMD EPYC, Intel Xeon).", "r²SCAN response to a field in VASP, 4 runs (96 to 101 atoms): 851 to 1,920 s each on 16 vCPUs (AMD EPYC, Intel Xeon).", "r²SCAN+rVV10 force constants in VASP, 4 runs (96 to 101 atoms): 756 to 1,963 s each on 16 vCPUs (AMD EPYC).", "r²SCAN+rVV10 elastic constants in VASP, 6 runs (96 to 104 atoms): 1,155 to 2,435 s each on 16 vCPUs (AMD EPYC, Intel Xeon).", "HSE06 levels in VASP, 4 runs (96 to 101 atoms): 194 to 275 s each on 16 vCPUs (AMD EPYC).", "r²SCAN optical spectrum in VASP, 4 runs (96 to 101 atoms): 435 to 1,121 s each on 16 vCPUs (AMD EPYC, Intel Xeon)."]}